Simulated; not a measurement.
{"formula": "K7PbBi2B15O30", "space_group": "R32", "property": "surface energy and band edges", "of": {"face": "(0 0 0 1)", "terminations": ["Bi, with 3 O (out of B3O3) at 1.07 Å, 2 K (out of K3Pb) at 1.51 Å, 3 B (out of B3O3) at 2.04 Å, 3 O at 2.21 Å, 3 O at 2.89 Å and 3 B at 3.32 Å beneath it as cut", "Bi, with 3 O (out of B3O3) at 1.07 Å, KPb (out of K3Pb) at 1.51 Å, 3 B (out of B3O3) at 2.04 Å, 3 O at 2.21 Å, 3 O at 2.89 Å and 3 B at 3.32 Å beneath it as cut"]}, "method": {"name": "r²SCAN on a slab", "program": "dft"}, "notes": ["The cut isn't flat, but goes round some atoms.", "The cut breaks 15.6 K–O (2.78 to 3.54 Å), 3.9 Bi–O (2.37 Å) and 2.0 Pb–O (2.57 Å) bonds per nm², for the two new faces together.", "The slab's two sides differ, so its energy and stress are their means, and any pair of numbers is in the order of the terminations.", "The slab is bare and stoichiometric. A learned potential (PET-OMat) chose its cut.", "The values leave out spin–orbit coupling.", "The remaining notes are on the crystal's structure and ground state.", "With spin–orbit coupling a gap in r²SCAN is usually too narrow, so it needn't be nearer the real one than the gap without."], "caution": "Some of these results are doubtful; see the notes after them.", "values": {"mean_surface_energy_J_per_m2": null, "ionisation_energy_eV": null, "electron_affinity_eV": null}, "structure": {"cell": {"a": 13.327, "c": 15.397}, "sites": [["K", "3a", 0, 0, 0], ["K", "9d", 0.4878, 0, 0], ["K", "9e", 0.4721, 0, 0.5], ["Pb", "3b", 0, 0, 0.5], ["Bi", "6c", 0, 0, 0.265], ["B", "9d", 0.7485, 0, 0], ["B", "18f", 0.083, 0.557, 0.2839], ["B", "18f", 0.0971, 0.5634, 0.7993], ["O", "18f", 0.0094, 0.8186, 0.0771], ["O", "18f", 0.0185, 0.4952, 0.2117], ["O", "18f", 0.034, 0.5974, 0.3432], ["O", "18f", 0.0493, 0.1434, 0.6265], ["O", "18f", 0.0579, 0.1766, 0.1958]], "relaxed_in": "r²SCAN", "starting_structure": "a calculated one from the Materials Cloud three-dimensional crystals database, as copied in the data set Massive Atomic Diversity", "slab": {"atoms": 165, "thickness_A": 15.4, "surface_cell": {"a": 13.33, "b": 13.33, "gamma": 60.0}}}, "ground_state": {"method": "r²SCAN", "program": "dft", "energy_above_hull_meV_per_atom": 19, "magnetic_order": "none"}, "notes_on_the_results": {"notes": ["As cut, the slab has an electric field inside, from a polar cut or from charge that passes between its sides, and it wasn't relaxed. Another termination of this face needn't have one. Such a field tilts a slab's levels, and makes its energy depend on its thickness. So its figures are unreliable, and none is given as a value.", "The remaining notes are on the crystal's structure and ground state.", "The ground state's band edges weren't searched for again with spin–orbit coupling, so its gap with that may be too wide.", "Without spin–orbit coupling, a wide gap in r²SCAN of an oxide of Bi is typically within about 10% of the measured edge of absorption."], "on_the_method": {"known_error": "None applies, since it gives no value."}}, "run_times": {"this_property": ["The learned potential PET-OMat, first guess at the structure, which DFT may not use (55 atoms): 17 s on 4 vCPUs (AMD EPYC).", "The learned potential PET-OMat, screening and relaxations of candidate slabs, 7 runs: from 9 s (at most 128 atoms) to 26 min (at most 200 atoms, 5 faces) on 16 vCPUs, summing to 58 min.", "r²SCAN single point, 17 runs: from 9 s (55 atoms, 3×3×3 k-mesh) to 9.6 min (165 atoms, 25 k-points, cell with vacuum) on 16 vCPUs, summing to 55 min.", "r²SCAN single point, 2 runs (55 atoms, 20 k-points): 27 to 32 s each on 4 vCPUs (AMD EPYC).", "r²SCAN relaxation in a fixed cell, 3 runs (cell with vacuum): from 53 s (110 atoms, 4 k-points, 8 steps) to 1.9 min (165 atoms, 4 k-points, 10 steps) on 16 vCPUs (AMD EPYC), summing to 4.4 min.", "r²SCAN single point with band energies, 2 runs: 11 s (55 atoms, 3×3×3 k-mesh, bands at 1 k-point) and 5.7 min (165 atoms, 6 k-points, bands at 12 k-points, cell with vacuum) on 16 vCPUs.", "r²SCAN single point with band energies (55 atoms, 2×2×2 k-mesh, bands at 1 k-point): 14 s on 4 vCPUs (AMD EPYC).", "HSE06 single point (55 atoms, 2×2×2 k-mesh): 27 s on 16 vCPUs (AMD EPYC).", "Together these used 33 vCPU-hours.", "These runs were for 6 cuts of its faces together."]}}